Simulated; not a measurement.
{"formula": "La2ZrN2Te2", "space_group": "I4/mmm", "property": "band gap under pressure", "method": {"name": "r²SCAN, from cells of slightly less and more volume with the shape and atoms relaxed, at 0 K", "program": "dft", "known_error": "In our tests of r²SCAN on nine mostly stiff crystals without moments, the gap's dE/d ln V was on average 1.0 eV from the measured one and its dE/dP 7 meV per GPa, though a soft crystal's error per GPa can be many times that."}, "notes": ["The slopes leave out spin–orbit coupling, which can change them.", "The remaining notes are on the crystal's structure and ground state.", "With spin–orbit coupling a gap in r²SCAN is usually too narrow, so it needn't be nearer the real one than the gap without."], "caution": "Some of these results are doubtful; see the notes after them.", "values": {"gap_slope_with_pressure_meV_per_GPa": null, "gap_slope_with_log_volume_eV": null, "least_direct_gap_slope_with_log_volume_eV": null, "hydrostatic_bulk_modulus_GPa": 44.0}, "structure": {"cell": {"a": 4.347, "c": 17.021}, "sites": [["La", "4e", 0, 0, 0.3983], ["Zr", "2a", 0, 0, 0], ["N", "4c", 0, 0.5, 0], ["Te", "4e", 0, 0, 0.1768]], "relaxed_in": "r²SCAN", "starting_structure": "a calculated one from the Alexandria database"}, "ground_state": {"method": "r²SCAN", "program": "dft", "energy_above_hull_meV_per_atom": 75, "band_gap_eV": 0.74, "band_gap_with_spin_orbit_eV": 0.54, "magnetic_order": "none"}, "notes_on_the_results": {"notes": ["With 2% less and more volume (steps of 0.02 in ln V), and the shape and atoms relaxed, the pressure changes by +1.08 and −0.68 GPa, which is a bulk modulus of 44.0 GPa. Each 1% of volume changes a by 0.06% and c by 0.88%.", "The r²SCAN gap changes by −47 meV when squeezed and by +20 meV when stretched. Those make no single slope. The squeezed side alone gives a dE/d ln V of 2.37 eV and the stretched side 1.02, and neither counts as a result.", "The least direct gap changes by −47 meV when squeezed and by +20 meV when stretched. Those make no single slope. The squeezed side alone gives a dE/d ln V of 2.37 eV and the stretched side 1.02, and neither counts as a result.", "The remaining notes are on the crystal's structure and ground state.", "Without spin–orbit coupling, a narrow gap in r²SCAN of a compound of Sb, Te, Hg or Tl can be too wide as well as too narrow."]}, "run_times": {"this_property": ["r²SCAN relaxation in a fixed cell, 7 runs (7 atoms, 243 k-points): from 11 s (1 step) to 22 s (4 steps) on 4 vCPUs (Intel Xeon), summing to 2.0 min.", "r²SCAN single point with band energies, 3 runs (7 atoms, 147 k-points, bands at 39 k-points): 7 to 8 s each on 4 vCPUs (AMD EPYC), summing to 23 s.", "Together these used 9.5 vCPU-minutes."]}}